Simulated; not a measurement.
{"formula": "Bi4NbO8Br", "space_group": "Pbcn", "property": "Bader charges", "method": {"name": "r²SCAN, with Bader's analysis of the density", "program": "our DFT code", "known_error": "In our tests on over 100 crystals, our DFT code's and VASP's mean charges of an element differed by 0.01 e in the median, and by about 0.3 e at most, in perchlorates, where our DFT code's match a calculation with all the electrons."}, "notes": ["Sites are numbered by element in the order of the structure's list, and are given only where an element's atoms differ by 0.05 e or more.", "A Bader charge is not an oxidation state: in a salt it's usually smaller, and in an alloy it also counts how the atoms share the space.", "Our own script averages the atoms' charges, and gives any maximum of the density on a bond between two like atoms of a non-metal or metalloid to those atoms.", "The values leave out spin–orbit coupling.", "The remaining notes are on the crystal's structure and ground state.", "With spin–orbit coupling a gap in r²SCAN is usually too narrow, so it needn't be nearer the real one than the gap without."], "caution": "The crystal's structure or ground state is in some doubt; see the notes after the results.", "values": {"mean_charges_e": {"Bi": 1.94, "Nb": 2.86, "O": -1.24, "Br": -0.73}, "charges_of_unlike_sites_e": {"Bi1": 1.88, "Bi2": 2.0}, "mean_basin_volumes_Å3": {"Bi": 19.3, "Nb": 9.1, "O": 13.3, "Br": 33.3}}, "structure": {"cell": {"a": 5.52, "b": 5.577, "c": 29.411}, "sites": [["Bi", "8d", 0.0095, 0.4906, 0.0725], ["Bi", "8d", 0.0224, 0.0599, 0.8405], ["Nb", "4c", 0, 0.5049, 0.25], ["O", "8d", 0.094, 0.4303, 0.8141], ["O", "8d", 0.2426, 0.2538, 0.6096], ["O", "8d", 0.2481, 0.2035, 0.7357], ["O", "8d", 0.2498, 0.2444, 0.8918], ["Br", "4a", 0, 0, 0]], "relaxed_in": "r²SCAN", "starting_structure": "a calculated one from the Materials Project"}, "ground_state": {"method": "r²SCAN", "program": "our DFT code", "energy_above_hull_meV_per_atom": 0, "magnetic_order": "none"}, "notes_on_the_results": {"notes": ["The remaining notes are on the crystal's structure and ground state.", "The crystal's relaxation began in space group Pna2_1 with 56 atoms in the primitive cell, and ended within 0.03 Å of the higher symmetry of space group Pbcn.", "The ground state's band edges weren't searched for again with spin–orbit coupling, so its gap with that may be too wide.", "Without spin–orbit coupling, a wide gap in r²SCAN of an oxide of Bi is typically within about 10% of the measured edge of absorption."]}, "run_times": {"this_property": ["Our DFT code, r²SCAN single point with Bader charges (56 atoms, 48 k-points): 1.7 min on 16 vCPUs (Intel Xeon)."]}}